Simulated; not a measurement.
{"formula": "Ta3Rh3Pd2", "space_group": "Pmmm", "property": "plasma frequency and Fermi velocity", "method": {"name": "r²SCAN", "program": "The DFT code and BoltzTraP2 26.3.1", "known_error": "In our tests on 28 metals, its plasma frequencies missed the measured ones by 13% in the median and were mostly too high, most of all in the magnets Fe and FeSn, at 1.7 and 2.6 times the measured."}, "notes": ["BoltzTraP2 interpolated the bands from 1872 irreducible k-points. The sums over the Fermi surface are at 300 K, without spin–orbit coupling. The plasma frequency is Drude's, unscreened. All electrons are taken to have one mean free path λ, which isn't calculated. Correlations that make electrons heavier are left out."], "values": {"plasma_frequency_eV": 4.44, "rms_fermi_velocity_1e5_m_per_s": 4.0, "resistivity_times_mean_free_path_1e-16_ohm_m2": 11.4, "lowest_plasma_frequency_eV": 3.51, "highest_plasma_frequency_eV": 4.99, "resistivity_times_mean_free_path_along_best_axis_1e-16_ohm_m2": 8.92, "resistivity_times_mean_free_path_along_worst_axis_1e-16_ohm_m2": 17.8}, "structure": {"cell": {"a": 3.94, "b": 3.945, "c": 7.864}, "sites": [["Ta", "1a", 0, 0, 0], ["Ta", "2r", 0, 0.5, 0.2654], ["Rh", "1c", 0, 0, 0.5], ["Rh", "1f", 0.5, 0.5, 0], ["Rh", "1h", 0.5, 0.5, 0.5], ["Pd", "2s", 0.5, 0, 0.2534]], "relaxed_in": "r²SCAN", "starting_structure": "a calculated one from the Alexandria database"}, "ground_state": {"method": "r²SCAN", "program": "dft", "energy_above_hull_meV_per_atom": 87, "magnetic_order": "none"}, "notes_on_the_results": {"notes": ["The plasma frequency is 4.99 eV along b, 4.70 along a and 3.51 along c, with a root mean square of 4.44. On their own k-mesh, these sums have 0.72 states per eV and atom at the Fermi level.", "The resistivity times λ is 8.92 × 10⁻¹⁶ Ω m² along b, 10.5 along a and 17.8 along c, with a harmonic mean of 11.4."]}, "run_times": {"this_property": ["r²SCAN single point with band energies (8 atoms, 392 k-points, bands at 117 k-points): 18 s on 4 vCPUs (Intel Xeon).", "r²SCAN single point with band energies, 7 runs (8 atoms, 392 k-points): from 5 s (bands at 276 k-points) to 28 s (bands at 936 k-points) on 16 vCPUs, summing to 1.9 min.", "BoltzTraP2, band interpolation and Boltzmann transport, 4 runs (8 atoms, 8 bands): from 6 s (276 irreducible k-points) to 21 s (1,872 irreducible k-points) on 4 vCPUs (Intel Xeon), summing to 44 s.", "Together these used 35 vCPU-minutes."]}}